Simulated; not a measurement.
{"formula": "BaSrAuGe2Si", "space_group": "Fmmm", "property": "Bader charges", "method": {"name": "r²SCAN, with Bader's analysis of the density", "program": "our DFT code", "known_error": "In our tests on over 100 crystals, our DFT code's and VASP's mean charges of an element differed by 0.01 e in the median, and by about 0.3 e at most, in perchlorates, where our DFT code's match a calculation with all the electrons."}, "notes": ["A Bader charge is not an oxidation state: in a salt it's usually smaller, and in an alloy it also counts how the atoms share the space.", "Our own script averages the atoms' charges, and gives any maximum of the density on a bond between two like atoms of a non-metal or metalloid to those atoms.", "Electrons between the atoms, as in an electride, count as an atom's unless the density has a maximum there.", "The values leave out spin–orbit coupling."], "values": {"mean_charges_e": {"Ba": 1.24, "Sr": 1.44, "Au": -1.14, "Ge": -0.65, "Si": -0.24}, "mean_basin_volumes_Å3": {"Ba": 27.0, "Sr": 20.4, "Au": 31.0, "Ge": 26.6, "Si": 24.1}}, "structure": {"cell": {"a": 8.629, "b": 9.68, "c": 14.914}, "sites": [["Ba", "8h", 0, 0.2498, 0], ["Sr", "8f", 0.25, 0.25, 0.25], ["Au", "8i", 0, 0, 0.1744], ["Ge", "16n", 0.2454, 0, 0.415], ["Si", "8i", 0, 0, 0.3352]], "relaxed_in": "r²SCAN", "starting_structure": "a calculated one from the Open Quantum Materials Database"}, "ground_state": {"method": "r²SCAN", "program": "our DFT code", "energy_above_hull_meV_per_atom": 8, "magnetic_order": "none"}, "run_times": {"this_property": ["Our DFT code, r²SCAN single point with Bader charges (12 atoms, 288 k-points): 12 s on 16 vCPUs (AMD EPYC)."]}}